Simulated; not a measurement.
{"formula": "Rb2GeS3", "space_group": "C2/m", "property": "point defect", "of": {"defect": "N on S's site", "site": ["S", "4g", 0, 0.2552, 0]}, "method": {"name": "r²SCAN+rVV10 supercell at one k-point, searched from several starting structures in PBEsol, corrected for its size, and set against HSE06's band edges", "program": "VASP 6.6.1, with our DFT code for the band edges and the permittivity, and pydefect 0.10.1 for the correction", "known_error": "Twenty-four acceptors' levels were 0.26 eV from measured ones on average, and mostly too deep; formation energies were 0.5 eV off for Schottky and Frenkel pairs, nearly all in halides, and a like calculation of neutral oxygen vacancies was 0.8 eV off."}, "notes": ["Charges from +3 to −1 were calculated, in a supercell of 48 atoms whose images lie 11.8 Å apart. There, at one mean-value k-point, away from Γ, VASP relaxed 23 defect structures with PBEsol, and then, with r²SCAN+rVV10, the best at each charge that the defect held. A relaxation stops, often at its first step in the second functional, once it is predicted to gain under 4 meV more in the first or 8 meV in the second, and that gain is counted. One that runs out of steps may have up to 50 meV left. The size correction (after Kumagai and Oba) uses a static permittivity of 6.2 to 7.6 by axis. Of three sites it is on the one that is lowest at a charge of −1, by 1.03 and 1.15 eV in PBEsol. Its other charges were started only there, and on another site its levels may differ.", "N₂ is taken as no richer than at 1000 K and 1 bar, and all else is at 0 K.", "The remaining notes are on the crystal's structure and ground state.", "The gap in r²SCAN+rVV10 is typically 20 to 30% too narrow, by our tests."], "caution": "Some of these results are doubtful; see the notes after them.", "values": {"host_band_gap_eV": 3.39, "stable_charges": [2, 1, 0, -1], "transition_levels": [{"charges": "+2/+1", "above_valence_band_eV": 0.11, "below_conduction_band_eV": 3.28}, {"charges": "+1/0", "above_valence_band_eV": 0.23, "below_conduction_band_eV": 3.17}, {"charges": "0/-1", "above_valence_band_eV": 1.68, "below_conduction_band_eV": 1.71}], "formation_energy_with_fermi_level_at_valence_band_top_eV": {"+3": 2.44, "+2": 2.25, "+1": 2.36, "0": 2.59, "-1": 4.27}, "formation_energy_with_fermi_level_in_mid_gap_eV": 2.57, "growth_for_these_energies": {"favours_the_defect": "most", "chemical_potentials_from_elements_at_0_K_eV": {"N": -1.03, "S": -1.01}, "in_equilibrium_with": ["elemental Ge", "N₂ gas at 1000 K and 1 bar", "solid Rb₃GeS₃ (structure by analogy)"]}, "unpaired_electrons": {"+2": 1, "+1": 0, "0": 1, "-1": 0}, "capture_of_a_carrier": {"charge_before": 0, "captures": "electron", "zero_phonon_line_eV": 1.71, "relaxation_energy_eV": 0.78, "mean_phonon_energy_meV": 41, "huang_rhys_factor": 19.1, "classical_barrier_to_nonradiative_capture_eV": 0.28, "emission_peak_if_radiative_eV": 0.93, "emission_width_at_300_K_eV": 0.52}}, "structure": {"cell": {"a": 13.328, "b": 6.864, "c": 9.581, "beta": 124.89}, "sites": [["Rb", "4i", 0.082, 0, 0.3626], ["Rb", "4i", 0.3059, 0, 0.1844], ["Ge", "4i", 0.3804, 0, 0.8144], ["S", "4g", 0, 0.2552, 0], ["S", "4i", 0.2035, 0, 0.7739], ["S", "4i", 0.3873, 0, 0.5949]], "relaxed_in": "r²SCAN+rVV10", "starting_structure": "a measured one from the Crystallography Open Database"}, "ground_state": {"method": "r²SCAN+rVV10", "program": "our DFT code", "energy_above_hull_meV_per_atom": 0, "magnetic_order": "none"}, "notes_on_the_results": {"notes": ["Aligned by the mean electrostatic potential, HSE06's valence-band top lies 0.43 eV below r²SCAN+rVV10's, and its conduction-band bottom 0.33 eV above r²SCAN+rVV10's, whose gap is 2.64 eV with the supercell's settings. Unless it is said below, a deep level stays put while those edges move, so its depth changes by that edge's shift.", "At a charge of −1, it has 2 Ge at 1.85 Å, where S had 2 Ge at 2.30 Å, and lies 0.3 Å off the site. At a charge of 0, with one unpaired electron and 76% of the atoms' spin on one N, it has 2 Ge at 1.91 Å, where S had 2 Ge at 2.30 Å, and lies 0.4 Å off the site. At a charge of +1, it has 2 Ge at 1.87 Å and 1 S at 1.89 Å, where S had 2 Ge at 2.30 Å, and lies 1.8 Å off the site. At a charge of +2, with one unpaired electron and 89% of the atoms' spin on one S and one N, it has 1 S at 1.66 Å and 2 Ge at 1.89 Å, where S had 2 Ge at 2.30 Å, and lies 2.4 Å off the site.", "At a charge of +3 it or the atoms near it can rearrange, but the best such structure that was found misses being stable by 0.19 eV where it comes nearest: it has 1 S at 1.68 Å and 2 Ge at 1.94 Å, where S had 2 Ge at 2.30 Å, and lies 3.4 Å off the site, and one S atom has moved 1.6 Å away from the defect's site, and two S have formed a bond of 2.15 Å.", "At a charge of 0 the defect can capture an electron from the conduction-band bottom, which frees 1.71 eV. The atoms then move, by 4.6 amu^½ Å in mass-weighted distance, and give 0.78 eV to phonons, so the emission peaks at 0.93 eV. Of that relaxation, 0.25 eV is the correction for the cell's size, mostly for the ions' polarisation beyond it. The motion and its forces are only those within the cell. By the forces that set off that motion, the phonons' mean energy is 41 meV, and so the Huang–Rhys factor is 19. That makes the band 0.42 eV wide at half its height in the cold, and 0.52 eV at 300 K. The two states' parabolas cross 0.28 eV up, which is the classical barrier to capture without light. Any error in HSE06's gap passes into these energies. Stiff modes rule the phonons' mean energy, so the Huang–Rhys factor is a lower bound. The electron is taken from its band's edge, though by this method it first traps itself in this crystal, by 0.36 eV, which would lower the zero-phonon line by as much. In our tests in GaN, this method's emission peaks were 0.15 to 0.9 eV too low.", "That near the valence-band top, and at so high a charge, (+2/+1) may not lie in the gap at all, given the error of the correction for the cell's size.", "The size correction reaches 1.8 eV, so the energy at a charge of +3 is less sure. The level (+2/+1) lies inside r²SCAN's own valence band, and would leave the gap if it moved with that edge to HSE06's. The level (+1/0) lies inside r²SCAN's own valence band, and would leave the gap if it moved with that edge to HSE06's. By this method, the last hole at a charge of +2 and +1 is bound hardly more deeply, if at all, than one that traps itself in the perfect crystal, which gains 0.33 eV with its self-interaction avoided. So it may belong or pass to the host, and those charges may not be stable. The charge +1 is stable by only 0.06 eV, which is within this method's error, so it may not be stable at all. At a charge of +2 it has moved so far that it is really an interstitial beside a vacancy. Only the nearest neighbours are listed, so longer bonds may be left out. HSE06 often makes so wide a gap too narrow, by a few tenths of an eV or, in the widest, by over 2 eV, so levels may lie further from one edge or both than is given, and one just inside the true gap may be missed. The edges' error also passes into the formation energies of charged states, and of those with a shallow or localised carrier.", "The remaining notes are on the crystal's structure and ground state.", "Learned potentials relaxed some other structures of this formula and put them higher, and DFT didn't calculate them, so one may still be lower."]}, "run_times": {"this_property": ["Our DFT code, r²SCAN single point, 2 runs (12 atoms): 7 s (30 k-points) and 13 s (108 k-points) on 4 vCPUs (AMD EPYC).", "Our DFT code, r²SCAN single point with band energies (12 atoms, 30 k-points, bands at 69 k-points): 7 s on 16 vCPUs (AMD EPYC).", "Our DFT code, r²SCAN single point with band energies (12 atoms, 30 k-points, bands at 11 k-points): 9 s on 4 vCPUs (AMD EPYC).", "Our DFT code, HSE06 single point with band energies (12 atoms, 30 k-points, bands at 2 k-points): 1.7 min on 16 vCPUs (Intel Xeon).", "Our DFT code, r²SCAN single point with band energies (12 atoms, 60 k-points, bands at 4 k-points): 12 s on 4 vCPUs (Intel Xeon).", "Our DFT code, r²SCAN DFPT Γ-point phonons, permittivity and Born charges with their ground state (12 atoms, 45 k-points, further k-points of its own for the field's response): 37 s on 16 vCPUs (Intel Xeon).", "pydefect, finite-size charge corrections, 26 runs: 2 s each on 4 vCPUs, summing to 52 s.", "Its runs, timed or not, include those on the perfect crystal, and any on an element, but not those behind its hull of competing phases."]}}